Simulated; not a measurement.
{"formula": "Bi2Se2IBr", "space_group": "P3m1", "property": "electric field gradients and quadrupole couplings", "method": {"name": "r²SCAN+rVV10", "program": "dft", "known_error": "In our tests on 74 crystals, 83 quadrupole couplings of various elements lay typically 10% from the measured ones, and within 25% four times in five, though small ones can be far off."}, "notes": ["The gradients are for atoms at rest. Vzz is the tensor's principal value of largest size. A coupling is the size of eQVzz/h, for the isotope's tabulated quadrupole moment Q (Stone, IAEA, INDC(NDS)-0833, 2021, and for Bi arXiv:2503.19488). A site's number counts its element's sites in the structure's order. The gradients are calculated with harder PAW data than usual, which can change the gradients at elements other than Bi by about a tenth.", "Spin–orbit coupling is left out, which can move the gradients at and beside Bi and I. In our tests it moved some heavy elements' by next to nothing, and Bi's in Bi₂Se₃ by over half.", "The remaining notes are on the crystal's structure and ground state.", "The ground state's two gaps alone don't show whether spin–orbit coupling has inverted the bands.", "Without spin–orbit coupling, the gap in r²SCAN+rVV10 of a compound of Pb, Bi or Po can be far wider than the real one, as it is in PbTe and Bi₂Te₃.", "With spin–orbit coupling a gap in r²SCAN+rVV10 is usually too narrow, unless the bands are inverted, so it needn't be nearer the real one than the gap without."], "structure": {"cell": {"a": 4.17, "c": 13.2}, "sites": [["Bi", "1a", 0, 0, 0], ["Bi", "1b", "1/3", "2/3", 0.4814], ["Se", "1a", 0, 0, 0.3667], ["Se", "1b", "1/3", "2/3", 0.8845], ["I", "1c", "2/3", "1/3", 0.6459], ["Br", "1c", "2/3", "1/3", 0.1438]], "relaxed_in": "r²SCAN+rVV10", "starting_structure": "a calculated one from the Open Quantum Materials Database"}, "values": {"sites": {"Bi1": {"Vzz_1e21_V_per_m2": 4.4, "asymmetry": 0.0, "Vzz_axis": "along c", "isotope": "209Bi", "quadrupole_coupling_size_MHz": 44.9, "highest_NQR_line_MHz": 7.49}, "Bi2": {"Vzz_1e21_V_per_m2": 4.01, "asymmetry": 0.0, "Vzz_axis": "along c", "isotope": "209Bi", "quadrupole_coupling_size_MHz": 40.9, "highest_NQR_line_MHz": 6.82}, "Se1": {"Vzz_1e21_V_per_m2": -5.47, "asymmetry": 0.0}, "Se2": {"Vzz_1e21_V_per_m2": -5.71, "asymmetry": 0.0}, "I": {"Vzz_1e21_V_per_m2": 18.7, "asymmetry": 0.0, "isotope": "127I", "quadrupole_coupling_size_MHz": 311, "highest_NQR_line_MHz": 93.4}, "Br": {"Vzz_1e21_V_per_m2": 5.78, "asymmetry": 0.0, "isotope": "79Br", "quadrupole_coupling_size_MHz": 43.1, "highest_NQR_line_MHz": 21.6}}}, "ground_state": {"method": "r²SCAN+rVV10", "program": "dft", "energy_above_hull_meV_per_atom": 10, "magnetic_order": "none"}, "notes_on_the_results": {"notes": ["By Löwdin's projections, Bi1's p orbital along the axis of Vzz holds 0.73 electrons, and the two across it 0.75 each on average; Bi2's p orbital along the axis of Vzz holds 0.77 electrons, and the two across it 0.79 each on average. These counts move charge from anions to cations, so they compare only between sites with like neighbours, and to about 0.03 electron. In our tests an imbalance of under 0.2 electron followed the gradient poorly."]}, "run_times": {"this_property": ["r²SCAN+rVV10 single point with electric field gradients (6 atoms, 225 k-points, 800 eV cutoff): 89 s on 4 vCPUs (Intel Xeon).", "r²SCAN+rVV10 single point (6 atoms, 225 k-points): 30 s on 4 vCPUs (Intel Xeon).", "Together these used 7.9 vCPU-minutes."]}}